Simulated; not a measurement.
{"formula": "CaC8O4F4·4H2O", "space_group": "P2_1/m", "property": "relaxed structure and formation energy", "method": {"name": "r²SCAN+rVV10", "program": "dft", "known_error": "On molecular and organic crystals with hydrogen in our tests, none with a Hubbard U, it put 14 formation energies 0.1 eV per atom below their measured enthalpies, and made volumes 5% too small, on average. Its competing phases and elements may have used any of our builds. Put on one zero, their energies agreed within 0.13 meV per atom in nine of ten, but about one magnetic run in fifty ended in another state."}, "notes": ["The hull is built from a list of measured and predicted phases of these elements, in the same method. Most of those were relaxed by a learned potential and then loosely by DFT, which in a few left the potential's cell as it was.", "The formation energy leaves out zero-point energy, which matters with so much hydrogen.", "A label such as H1 counts that element's sites, in the structure's order.", "The formation energy is relative to fcc Ca, H₂ molecules, graphite, O₂ molecules and F₂ molecules.", "Our list of phases has no other structure of this formula, so none was compared.", "The gap in r²SCAN+rVV10 is typically 20 to 30% too narrow, by our tests."], "structure": {"cell": {"a": 3.582, "b": 22.436, "c": 6.624, "beta": 93.19}, "sites": [["Ca", "2e", 0.0755, 0.25, 0.4283], ["H", "4f", 0.0169, 0.2158, 0.8552], ["H", "4f", 0.3904, 0.6654, 0.3168], ["H", "4f", 0.4584, 0.6457, 0.542], ["H", "4f", 0.4229, 0.7154, 0.9065], ["C", "4f", 0.0345, 0.5617, 0.9615], ["C", "4f", 0.0721, 0.6273, 0.9193], ["C", "4f", 0.0792, 0.0409, 0.8538], ["C", "4f", 0.115, 0.5195, 0.8163], ["O", "2e", 0.1304, 0.25, 0.7909], ["O", "2e", 0.5503, 0.25, 0.1833], ["O", "4f", 0.0749, 0.1471, 0.2415], ["O", "4f", 0.2593, 0.6576, 0.0514], ["O", "4f", 0.4175, 0.6802, 0.4557], ["F", "4f", 0.1684, 0.0793, 0.71], ["F", "4f", 0.2439, 0.5366, 0.64]], "relaxed_in": "r²SCAN+rVV10", "before_relaxation": {"source": "a measured one from the Crystallography Open Database", "space_group": "P2_1/m", "cell": {"a": 3.739, "b": 22.568, "c": 6.767, "beta": 93.29}, "sites": [["Ca", "2e", 0.0848, 0.25, 0.4081], ["H", "4f", 0.0648, 0.2195, 0.828], ["H", "4f", 0.3952, 0.6745, 0.3304], ["H", "4f", 0.417, 0.6424, 0.5403], ["H", "4f", 0.429, 0.7215, 0.9092], ["C", "4f", 0.0313, 0.562, 0.9669], ["C", "4f", 0.0665, 0.6283, 0.9313], ["C", "4f", 0.0833, 0.0395, 0.8553], ["C", "4f", 0.1156, 0.5208, 0.8237], ["O", "2e", 0.1357, 0.25, 0.7678], ["O", "2e", 0.557, 0.25, 0.1719], ["O", "4f", 0.0743, 0.1486, 0.2257], ["O", "4f", 0.243, 0.6574, 0.0633], ["O", "4f", 0.4091, 0.6803, 0.4727], ["F", "4f", 0.1749, 0.0769, 0.711], ["F", "4f", 0.2431, 0.5392, 0.6517]]}}, "values": {"formation_energy_eV_per_atom": -1.167, "energy_above_hull_meV_per_atom": 215, "cohesive_energy_eV_per_atom": 4.92, "band_gap_eV": 3.65, "gap_is_direct": false, "least_direct_gap_eV": 3.7, "density_g_per_cm3": 2.18, "volume_Å3_per_atom": 9.16, "magnetic_order": "none", "dimensions_of_bonding": 2, "is_polar": false, "nearest_neighbours_Å": {"H–O": 0.97, "C–O": 1.24, "C–F": 1.34, "C–C": 1.39, "Ca–O": 2.4}, "neighbours": {"Ca": "9 O at 2.40 to 2.62 Å [CaO₉ tricapped trigonal prism]", "H1 and H2": "1 O at 0.98 Å, facing 1 O at 1.77 to 1.80 Å (O–H···O 163 to 170°)", "H3": "1 O at 0.97 Å, facing 1 O at 2.14 Å (O–H···O 118°)", "H4": "1 O at 0.99 Å, facing 1 O at 1.73 Å (O–H···O 166°)", "C1": "3 C (2 at 1.39 and 1 at 1.51 Å)", "C2": "2 O at 1.24 and 1.27 Å (126° apart) and 1 C at 1.51 Å", "C3 and C4": "1 F at 1.34 Å and 2 C at 1.39 Å", "O1": "2 H at 0.98 Å (103° apart) and 1 Ca at 2.40 Å", "O2 and O5": "2 H at 0.97 to 0.99 Å (104 to 107° apart) and 2 Ca at 2.42 to 2.51 Å (Ca–O–Ca 92 to 96°)", "O3": "1 C at 1.24 Å and 1 Ca at 2.62 Å", "O4": "1 C at 1.27 Å", "F1 and F2": "1 C at 1.34 Å"}, "shortest_distances_of_other_pairs_Å": {"Ca–Ca": 3.58}, "lowest_mixture_of_other_formulas": [{"formula": "(H3O)F", "space_group": "Pnma", "share_of_atoms": 0.345, "formation_energy_eV_per_atom": -1.363, "structure_is_from": "the Materials Project"}, {"formula": "CO2", "space_group": "Pa-3", "share_of_atoms": 0.259, "formation_energy_eV_per_atom": -1.384, "structure_is_from": "the Materials Project"}, {"formula": "C", "share_of_atoms": 0.19}, {"formula": "CaF2", "space_group": "Fm-3m", "share_of_atoms": 0.103, "formation_energy_eV_per_atom": -4.289, "structure_is_from": "the Materials Project"}, {"formula": "H2O", "space_group": "R-3", "share_of_atoms": 0.103, "formation_energy_eV_per_atom": -1.067, "structure_is_from": "the Materials Project"}], "energy_above_that_mixture_meV_per_atom": 215}, "measured": ["Measured at an unlisted temperature: a = 3.739 Å, b = 22.568 Å, c = 6.767 Å and β = 93.29° (Chen et al., CrystEngComm, 2014; COD 7216864). The relaxed volume is 6.8% smaller. In the measured cell, the relaxed fractional coordinates put every atom but H within 0.16 Å of its measured place, and every H within 0.28 Å. A measured place of H is often rough, above all where it was found with X-rays, which hardly see H and put it too near the atom that it is bonded to."], "notes_on_the_results": {"notes": ["DFT reaches this structure both by itself and after a learned potential has taken the relaxation's first steps. No distortion of lower symmetry was looked for, except any that an order of spins or orbitals brings, so the crystal may be unstable against one.", "Its volume ends 7% smaller than in the measured structure from which it began. The calculation leaves out thermal and zero-point expansion.", "Through its 9 O, Ca shares faces with 2 Ca. That count leaves out C and F.", "The strongest bonds, judged by their lengths, form layers, and the shortest contact between those is H–O at 1.77 Å. Between atoms other than H it is O–O at 2.74 Å.", "No moments survive from a start with parallel spins.", "The band gap is indirect, from Γ to the zone-boundary point k = (0.5, 0, 0). The least direct gap lies at the zone-boundary point k = (0.5, 0, −0.5). Here k is in the reciprocal axes of the conventional cell."]}, "run_times": {"relaxation_and_ground_state": ["The learned potential PET-MAD, first guess at the structure, which DFT may not use (58 atoms): 16 s on 4 vCPUs (Intel Xeon).", "r²SCAN+rVV10 single point, 2 runs (58 atoms, 18 k-points, spin-polarised): 14 to 15 s each on 16 vCPUs (AMD EPYC).", "r²SCAN+rVV10 relaxation, 3 runs (58 atoms): from 23 s (15 k-points, 10 steps) to 28 s (72 k-points, 2 steps) on 16 vCPUs (AMD EPYC), summing to 75 s.", "r²SCAN+rVV10 single point with band energies, 2 runs (58 atoms, 21 k-points): 14 s (bands at 15 k-points) and 23 s (bands at 72 k-points) on 16 vCPUs (AMD EPYC).", "Together these used 39 vCPU-minutes."]}}